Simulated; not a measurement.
{"film": "amorphous InGaZnO₄ (cooled at 270 K/ps)", "defect": "an oxygen vacancy", "method": "Plane-wave PAW DFT in VASP 6.6.1, with the potentials In_d, Ga_d_GW, Zn, O and H, at 450 eV, in a periodic amorphous cell of about 72 metal atoms, made self-consistent at the one k-point (¼, ¼, ¼). Each run begins with a rough one in PBEsol, which in a charged cell gives a BRMIX warning, as it starts from neutral atoms. Every run is a single point at a structure that r²SCAN relaxed in our DFT code, in a cell that a learned potential had quenched. A defect's structure is a minimum from a search about one site. It needn't be the lowest there, nor its charge the stable one. The cell has one defect for about 100 O, and a uniform background cancels any charge. Its O are matched to the perfect film's by the least movement, which also names any vacant site, and a distance from the defect is from the nearest of that site and its H. The O K edge is the absorption of X-rays by one O's 1s electron, in the dipole approximation, as the mean of three polarisations. The cell is made self-consistent, without spin, with a whole 1s electron or half of one taken from that O and from the cell, in the meta-GGA r²SCAN or LAK. With that density held, the empty levels are found at four special k-points. A line's energy is its level, plus the cost in total energy of the whole hole in the same functional, plus one constant for each method, which puts crystalline ZnO's highest peak at 537.6 eV, the median of seven published spectra, which span 1.1 eV. Lines are Gaussians, 1 eV wide at half height, and there are no vibrations or excitations of a second electron. Everything is for 528 to 548 eV. The edge is where the cross-section first reaches 0.25 Mb, the mean energy is weighted by it, and a peak is a maximum that stands out by 3% of the highest. An initial-state shift is the depth of r²SCAN's 1s level with no hole, less the mean in the perfect cell. For that, the levels of the half of the atoms that lie furthest from the defect are aligned with the perfect cell's. The O is the hydroxyl's, or at a vacancy the one within 4 Å whose level the vacancy changes most, up or down. It's compared with the O at the same site of the perfect film. A film's spectrum would be the mean over all its O. In, Ga and Zn count as bonded to O within 2.65, 2.35 and 2.5 Å, and to H within 2.45, 2.2 and 2.25, and H to O within 1.3.", "film's_making": "The film is modelled by 8 cubic, periodic and stoichiometric cells of 168 atoms, with no surface and no hydrogen of their own. A learned potential cooled each from a melt, at 270 K/ps from 1,900 to 700 K, at no pressure. r²SCAN relaxed the cells to zero pressure, though a cube keeps a shear stress of about 1 GPa, and aged them: it put a vacancy (neutral, and +2) or a proton at each O, or a hydride beside each metal atom, relaxed, undid that and relaxed again, and kept any form that was over 0.04 eV lower with no O–O or metal–metal bond. A wider search can still find lower ones. A sputtered or ALD film isn't made so, and its structure may differ.", "known_errors": "At three sites in r²SCAN with a whole hole, a 3×3×3 mesh in place of the four k-points changed the cross-section by 1% on average, and moved the edge and peaks by at most 0.1 eV, though a faint peak can come or go. No larger cell was tried, and no second code has repeated a spectrum.", "lab_check": "Six measured peaks of crystalline β-Ga₂O₃, In₂O₃ and Mg(OH)₂ were compared with our nearest ones. On the scale that we had fixed beforehand, from the highest peaks of ZnO and MgO, r²SCAN's with a whole hole were 1.0 eV off on average, or 30% of the peaks' spacing, which misses our bar of 15%. That matched different peaks of MgO, so after seeing the spectra we set the scale here on ZnO alone. On it the miss is 0.5 eV (15%) with a whole hole in either functional, which is no fresh test. Half a hole does as well on the oxides, but gives no separate first peak in the hydroxide. The heights weren't checked, and we found no measured spectrum of a film like these or of a defect.", "series": "O K edges: oxygen vacancies in amorphous InGaZnO₄ (cooled at 270 K/ps)", "cell": {"name": "cell 4, site 136", "atoms_with_no_defect": "In24 Ga24 Zn24 O96", "side_Å": 12.87, "film's_density_g/cm³": 5.75}, "charge": "0", "metals_about_the_vacant_site_in_the_perfect_film": "InZn2", "atoms_within_4_Å_of_the_defect_or_described_below,_by_their_numbers_in_this_cell,_xyz_in_Å": "the vacant site: 0.00 0.00 0.00; Zn 55: 0.17 0.40 1.33; In 18: -0.22 1.02 -1.40; Zn 63: -0.94 -1.47 -0.24; O 166: 0.28 -2.30 -1.51; O 147: 1.96 1.29 -1.63; O 146: 1.78 1.47 1.69; O 151: -0.49 -0.63 2.78; O 95: -2.39 0.75 -1.87; O 77: -2.84 -1.44 -0.05; O 127: 2.84 -1.48 -0.31; In 19: 3.16 0.75 0.06; O 159: 0.17 3.13 -1.35; Zn 53: 0.97 -1.26 -3.07; O 126: -0.15 0.26 -3.47; Ga 41: 1.60 -3.23 -0.55; O 96: -1.06 -3.37 0.94; O 130: -2.13 2.97 0.42; O 145: -0.48 2.07 3.05; Zn 66: -0.64 -2.55 2.66; O 91: 1.70 -3.13 1.27; Ga 28: -2.10 2.51 2.22", "about_this_form": ["This form is a minimum in r²SCAN, but not in HSE06. Relaxing it in HSE06 in our DFT code led to another structure, with a move of 0.6 Å. All values here, HSE06's included, are at r²SCAN's structure.", "The perfect film here is a lower form of the cell, to which the search for this defect led."], "O": "atom 145", "is": "the most changed O within 4 Å", "neighbours_(and_how_many_O_each_metal_has)": "Ga at 1.87 Å (4 O), Ga at 2.04 Å (5 O), Zn at 2.24 Å (5 O), In at 2.25 Å (6 O), Zn at 2.48 Å (3 O)", "from_the_defect_Å": 3.72, "in_the_perfect_film": "Ga at 1.87 Å (4 O), Ga at 2.09 Å (5 O), Zn at 2.15 Å (4 O), Zn at 2.29 Å (5 O), In at 2.32 Å (6 O)", "moved_from_there_Å": 0.05, "initial-state_shift_in_r²SCAN_eV": 0.41, "of_which_the_change_from_the_perfect_film_eV": -0.15, "absorption_in_the_perfect_film": {"cross-section_in_Mb_at_every_0.5_eV_from_528_eV": {"r²SCAN, whole hole": "0.00 0.00 0.00 0.00 0.00 0.00 0.00 0.03 0.10 0.28 0.57 0.86 1.16 1.42 1.26 0.84 0.54 0.49 0.55 0.71 0.87 0.90 0.83 0.69 0.64 0.67 0.68 0.62 0.51 0.43 0.38 0.33 0.31 0.32 0.34 0.32 0.29 0.25 0.25 0.26 0.26", "r²SCAN, half a hole": "0.00 0.00 0.00 0.00 0.00 0.00 0.02 0.07 0.16 0.31 0.49 0.66 1.00 1.42 1.46 1.05 0.70 0.59 0.62 0.75 0.95 1.09 1.00 0.88 0.89 0.92 0.91 0.79 0.68 0.60 0.50 0.41 0.40 0.41 0.40 0.37 0.33 0.31 0.31 0.30 0.29", "LAK, whole hole": "0.00 0.00 0.00 0.00 0.00 0.00 0.01 0.03 0.12 0.31 0.60 0.87 1.18 1.35 1.14 0.76 0.51 0.47 0.53 0.68 0.84 0.88 0.80 0.65 0.61 0.64 0.65 0.61 0.50 0.42 0.37 0.33 0.31 0.33 0.33 0.31 0.28 0.24 0.24 0.26 0.26"}, "peaks_in_eV_(and_Mb)": {"r²SCAN, whole hole": "534.5 (1.42), 538.3 (0.91)", "r²SCAN, half a hole": "534.8 (1.51), 538.5 (1.09), 540.7 (0.93)", "LAK, whole hole": "534.4 (1.35), 538.4 (0.88), 541.0 (0.65)"}, "edge_eV": {"r²SCAN, whole hole": 532.44, "r²SCAN, half a hole": 532.32, "LAK, whole hole": 532.37}, "mean_energy_eV": {"r²SCAN, whole hole": 538.49, "r²SCAN, half a hole": 538.81, "LAK, whole hole": 538.47}}, "absorption_with_the_defect": {"cross-section_in_Mb_at_every_0.5_eV_from_528_eV": {"r²SCAN, whole hole": "0.00 0.00 0.00 0.00 0.00 0.00 0.01 0.05 0.16 0.40 0.76 0.99 1.00 1.08 1.06 0.79 0.60 0.55 0.53 0.57 0.71 0.89 0.92 0.80 0.72 0.70 0.67 0.59 0.51 0.47 0.45 0.39 0.32 0.30 0.32 0.30 0.25 0.22 0.23 0.25 0.25", "r²SCAN, half a hole": "0.00 0.00 0.00 0.00 0.00 0.01 0.04 0.10 0.21 0.44 0.67 0.80 0.97 1.20 1.15 0.86 0.72 0.68 0.63 0.65 0.82 1.00 1.04 0.98 0.93 0.94 0.87 0.76 0.70 0.69 0.59 0.45 0.40 0.40 0.39 0.33 0.28 0.28 0.29 0.29 0.28", "LAK, whole hole": "0.00 0.00 0.00 0.00 0.00 0.00 0.01 0.06 0.18 0.43 0.78 0.96 0.96 1.02 0.98 0.74 0.58 0.53 0.50 0.54 0.68 0.86 0.87 0.76 0.68 0.67 0.65 0.58 0.50 0.46 0.44 0.38 0.32 0.30 0.31 0.29 0.24 0.22 0.23 0.25 0.25"}, "peaks_in_eV_(and_Mb)": {"r²SCAN, whole hole": "534.7 (1.10), 538.8 (0.93)", "r²SCAN, half a hole": "534.7 (1.23), 538.9 (1.04)", "LAK, whole hole": "534.6 (1.03), 538.8 (0.89)"}, "edge_eV": {"r²SCAN, whole hole": 532.23, "r²SCAN, half a hole": 532.1, "LAK, whole hole": 532.17}, "mean_energy_eV": {"r²SCAN, whole hole": 538.48, "r²SCAN, half a hole": 538.77, "LAK, whole hole": 538.47}}, "change_from_the_perfect_film_eV": {"edge": {"r²SCAN, whole hole": -0.2, "r²SCAN, half a hole": -0.21, "LAK, whole hole": -0.2}, "mean energy": {"r²SCAN, whole hole": -0.01, "r²SCAN, half a hole": -0.04, "LAK, whole hole": 0.0}}, "run_times": ["r²SCAN ground state, with core levels and field gradients, in VASP, 2 runs (167 to 168 atoms): 554 to 1,202 s each on 16 vCPUs (AMD EPYC).", "r²SCAN single point with a core hole, and its absorption at that density, in VASP, 2 runs (167 to 168 atoms): 1,932 to 2,025 s each on 16 vCPUs (AMD EPYC, Intel Xeon).", "r²SCAN single point with half a core hole, and its absorption at that density, in VASP, 2 runs (167 to 168 atoms): 1,907 to 2,067 s each on 16 vCPUs (AMD EPYC, Intel Xeon).", "LAK single point with a core hole, and its absorption at that density, in VASP, 2 runs (167 to 168 atoms): 2,072 to 2,698 s each on 16 vCPUs (AMD EPYC).", "LAK ground state, with core levels and field gradients, in VASP, 2 runs (167 to 168 atoms): 1,068 to 1,071 s each on 16 vCPUs (AMD EPYC, Intel Xeon)."]}